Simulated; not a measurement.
{"formula": "CsAsF4", "space_group": "P2_1", "property": "second-order optical susceptibility", "method": {"name": "r²SCAN perturbation theory to third order, for the electrons at low frequency with the ions held", "program": "The DFT code, with our own scripts for the figures over directions", "known_error": "In our tests on 17 crystals with gaps over 1.5 eV in r²SCAN, a main entry was typically 15% from the one measured with infrared light and at worst 3 times it, in NaNO₂, and small entries were far rougher."}, "notes": ["The response has local fields but no excitons, and keeps r²SCAN's own gap, which is about 5.3 eV on its k-mesh, though a mesh can miss the band edges.", "d is half of χ⁽²⁾, in Voigt's notation with x along a, y along b and z normal to both. Symmetry, and Kleinman's at low frequency, gives the entries that aren't listed, and all change sign in the inverted crystal.", "A powder's d is Kurtz and Perry's root mean square over orientations, which ignores phase matching. The largest d is a size, without its sign.", "The remaining notes are on the crystal's structure and ground state.", "The gap of a halide in r²SCAN is typically 25 to 35% too narrow, by our tests."], "values": {"powder_d_pm_per_V": 0.29, "largest_d_with_pump_and_harmonic_polarised_alike_pm_per_V": 0.49, "light_polarised_for_that_d": "at θ = 45° from z and φ = 91° from x", "d_pm_per_V": {"d23": -0.35, "d22": -0.34, "d16": 0.05, "d14": 0.0}, "refractive_indices_for_light_polarised": {"at θ = 32° from z and φ = 180° from x": 1.44, "along b": 1.462, "at θ = 58° from z and φ = 0° from x": 1.502}, "miller_ratio_pm_per_V": 0.186}, "structure": {"cell": {"a": 6.611, "b": 4.809, "c": 8.495, "beta": 111.87}, "sites": [["Cs", "2a", 0.0985, 0, 0.282], ["As", "2a", 0.4565, 1.0081, 0.8086], ["F", "2a", 0.1544, -0.0049, 0.6623], ["F", "2a", 0.233, 0.4756, 0.0892], ["F", "2a", 0.4529, 0.6437, 0.7804], ["F", "2a", 0.4963, 0.586, 0.3769]], "relaxed_in": "r²SCAN", "starting_structure": "a measured one from the Crystallography Open Database"}, "ground_state": {"method": "r²SCAN", "program": "dft", "energy_above_hull_meV_per_atom": 0, "magnetic_order": "none"}, "notes_on_the_results": {"notes": ["Miller's ratio is the powder's d over the cube of the mean linear susceptibility. The run bounds its own numerical error at 0.01 pm/V in an entry of d."]}, "run_times": {"this_property": ["r²SCAN DFPT Raman tensors and χ⁽²⁾ with their ground state (12 atoms, 24 k-points, further k-points of its own for the field's response): 23 s on 16 vCPUs (AMD EPYC)."]}}